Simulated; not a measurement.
{"formula": "CaTeO3", "space_group": "P2_1/c", "property": "refractive index and optical absorption", "method": {"name": "r²SCAN by independent particles, moved to HSE06's gap, without excitons, local fields, phonons or spin–orbit coupling", "program": "dft", "known_error": "In our tests on 54 crystals with direct gaps over 1.2 eV, it missed the refractive index measured below the gap by 3% on average, while Abbe numbers were about a quarter too high, and absorption near the edge was often only half the measured."}, "notes": ["If p, d or f levels of Te form a band edge, spin–orbit coupling mixes them, which can brighten a weak or forbidden transition, though not one that parity forbids, and can shrink the spread between polarisations.", "The remaining notes are on the crystal's structure and ground state.", "A real form can lie above another if it is made at high pressure or temperature. DFT can also misrank two forms, as r²SCAN puts rutile above anatase, and hcp Co above bcc.", "The gap in r²SCAN is typically 20 to 30% too narrow, by our tests."], "caution": "The crystal's structure or ground state is in some doubt; see the notes after the results.", "values": {"refractive_index_at_long_wavelengths": 1.85, "electronic_permittivity": 3.43, "refractive_index_at_589_nm": 1.89, "refractive_index_at_589_nm_by_polarisation": {"nearly perpendicular to the bc plane": 1.84, "at 7° from c": 1.9, "along b": 1.93}, "birefringence_at_long_wavelengths": 0.078, "birefringence_at_589_nm": 0.087, "abbe_number": 29, "onset_of_direct_absorption_at_1_per_μm_eV": 4.71, "onset_above_band_gap_eV": 0.28, "onset_of_direct_absorption_at_10_per_μm_eV": 4.93, "direct_absorption_at_589_nm_per_μm": 0, "efficiency_of_an_ideal_solar_cell_0.5_μm_thick_by_direct_absorption_percent": 0.0}, "structure": {"cell": {"a": 8.51, "b": 5.687, "c": 22.642, "beta": 110.7}, "sites": [["Ca", "4e", 0.0046, 0.1551, 0.3163], ["Ca", "4e", 0.021, 0.2304, 0.0587], ["Ca", "4e", 0.2963, 0.1709, 0.2237], ["Te", "4e", 0.2566, 0.6618, 0.336], ["Te", "4e", 0.3093, 0.2467, 0.4875], ["Te", "4e", 0.3263, 0.7329, 0.1255], ["O", "4e", 0.0771, 0.7405, 0.8589], ["O", "4e", 0.1473, 0.5846, 0.6292], ["O", "4e", 0.154, 0.0707, 0.7757], ["O", "4e", 0.193, 0.0082, 0.0082], ["O", "4e", 0.1631, 0.0216, 0.4976], ["O", "4e", 0.2079, 0.6023, 0.7744], ["O", "4e", 0.2367, 0.046, 0.6454], ["O", "4e", 0.245, 0.2753, 0.4006], ["O", "4e", 0.4689, 0.6582, 0.7046]], "relaxed_in": "r²SCAN", "starting_structure": "a measured one from the Crystallography Open Database"}, "ground_state": {"method": "r²SCAN", "program": "dft", "energy_above_hull_meV_per_atom": 15, "magnetic_order": "none"}, "notes_on_the_results": {"notes": ["Every transition is moved up by 0.83 eV, which makes the least direct gap 4.44 eV, as in HSE06. That is also its band gap.", "The transition across r²SCAN's least direct gap, at Γ, is weak: its Kane energy 2|p|²/m is 0.11 eV, as a mean over polarisations. That is summed over the 2 transitions within about 0.03 eV of the lowest. The first transition at that point whose mean Kane energy is 1 eV or more lies 1.09 eV higher.", "Some polarisation reaches 1 per μm at 4.66 eV, and at 4.87 eV all of them do, a spread of 0.21 eV. The first polarisation lies along b and the last along c, 90° apart.", "Up to 11 eV, the mean ε₂, smoothed, has peaks of 3.5 at 6.1 eV and 4.1 at 9.2 eV.", "The onsets share the error of HSE06's gap. In our tests on crystals other than halides to which it gave 4 to 6 eV, HSE06 missed 14 measured band gaps by 0.4 eV on average, nearly always too narrow, and 28 edges of absorption by as much, either way.", "The remaining notes are on the crystal's structure and ground state.", "The crystal lies 15 meV per atom above another structure of this formula, in space group P4_3."]}, "run_times": {"this_property": ["HSE06 single point with band energies (60 atoms, 6 k-points, bands at 6 k-points): 1.8 min on 32 vCPUs (AMD EPYC).", "r²SCAN single point with independent-particle optics, 2 runs (60 atoms, 18 k-points): 66 s (1 k-point for the optics, 172 empty bands) and 29 min (265 empty bands) on 16 vCPUs (AMD EPYC).", "Together these used 9.0 vCPU-hours."]}}